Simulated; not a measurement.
{"formula": "Ti4AuSi4", "space_group": "C2/m", "property": "relaxed structure and formation energy", "method": {"name": "r²SCAN", "program": "our DFT code", "known_error": "On alloys and other crystals with few anions or none in our tests, it missed measured formation enthalpies by 0.05 eV per atom and volumes by 1.5% on average. Its competing phases and elements may have used any of our builds. Put on one zero, their energies agreed within 0.13 meV per atom in nine of ten, but about one magnetic run in fifty ended in another state."}, "notes": ["A learned potential took the relaxation's first steps, and DFT finished it. No distortion of lower symmetry was looked for, except any that an order of spins or orbitals brings, so the crystal may be unstable against one.", "The values with spin–orbit coupling rest on a further run, with no atom moved. All the others leave it out. In our tests on six compounds, our DFT code and VASP differed by 0.01 eV per atom on average in the coupling's effect on the formation energy.", "The hull is built from a list of measured and predicted phases of these elements, in the same method. Most of those were relaxed by a learned potential and then loosely by DFT, which in a few left the potential's cell as it was.", "In our tests the cohesive energies of 22 transition metals missed by 0.4 eV per atom on average, and a compound carries its elements' errors in proportion.", "The states at the Fermi level are averaged over about 0.1 eV.", "A label such as Ti1 counts that element's sites, in the structure's order.", "The formation energy is relative to ω-Ti (lower in r²SCAN than its usual form), fcc Au and diamond Si.", "Our list of phases has no other structure of this formula, so none was compared."], "structure": {"cell": {"a": 9.318, "b": 3.703, "c": 8.524, "beta": 111.33}, "sites": [["Ti", "4i", 0.1004, 0, 0.3832], ["Ti", "4i", 0.2444, 0, 0.8345], ["Au", "2a", 0, 0, 0], ["Si", "4i", 0.3757, 0, 0.3911], ["Si", "4i", 0.4558, 0, 0.1626]], "relaxed_in": "r²SCAN", "before_relaxation": {"source": "a guess, made by putting other elements into a known structure and scaling its cell", "space_group": "C2/m", "cell": {"a": 9.405, "b": 3.658, "c": 8.424, "beta": 110.39}, "sites": [["Ti", "4i", 0.1073, 0, 0.3835], ["Ti", "4i", 0.2456, 0, 0.8386], ["Au", "2a", 0, 0, 0], ["Si", "4i", 0.3842, 0, 0.3887], ["Si", "4i", 0.4593, 0, 0.1608]]}}, "values": {"formation_energy_eV_per_atom": -0.661, "energy_above_hull_meV_per_atom": 47, "cohesive_energy_eV_per_atom": 5.2, "band_gap_eV": 0.0, "states_at_fermi_level_per_eV_per_atom": 0.47, "unenhanced_sommerfeld_coefficient_mJ_per_K2_per_mol_of_atoms": 1.12, "density_g_per_cm3": 6.07, "volume_Å3_per_atom": 15.22, "magnetic_order": "none", "formation_energy_with_spin_orbit_eV_per_atom": -0.672, "band_gap_with_spin_orbit_eV": 0.0, "states_at_fermi_level_with_spin_orbit_per_eV_per_atom": 0.48, "dimensions_of_bonding": 3, "is_polar": false, "nearest_neighbours_Å": {"Si–Si": 2.33, "Au–Si": 2.44, "Ti–Si": 2.54}, "neighbours": {"Ti1": "7 Si at 2.54 to 2.81 Å, 1 Au at 3.05 Å and 6 Ti at 3.07 to 3.34 Å", "Ti2": "6 Si at 2.61 to 2.78 Å, 3 Au (2 at 2.94 and 1 at 3.08 Å) and 5 Ti (1 at 3.07, 2 at 3.30 and 2 at 3.34 Å)", "Au": "4 Si at 2.44 Å and 8 Ti (4 at 2.94, 2 at 3.05 and 2 at 3.08 Å)", "Si1": "2 Si at 2.33 and 2.38 Å and 7 Ti at 2.54 to 2.81 Å", "Si2": "1 Si at 2.33 Å, 2 Au at 2.44 Å and 6 Ti (4 at 2.63, 1 at 2.77 and 1 at 2.78 Å)"}, "shortest_distances_of_other_pairs_Å": {"Au–Au": 3.7}, "lowest_mixture_of_other_formulas": [{"formula": "TiSi", "space_group": "Pnma", "share_of_atoms": 0.861, "formation_energy_eV_per_atom": -0.796, "structure_is_from": "the Materials Project"}, {"formula": "Au4Si", "space_group": "I-42m", "share_of_atoms": 0.069, "formation_energy_eV_per_atom": -0.019, "structure_is_from": "OQMD"}, {"formula": "TiAu4", "space_group": "I4/m", "share_of_atoms": 0.069, "formation_energy_eV_per_atom": -0.305, "structure_is_from": "the Materials Project"}], "energy_above_that_mixture_meV_per_atom": 47}, "notes_on_the_results": {"notes": ["No lower state came from starting with parallel or opposed spins."]}, "run_times": {"relaxation_and_ground_state": ["The learned potential PET-MAD, first guess at the structure, which DFT may not use (9 atoms): 14 s on 4 vCPUs (AMD EPYC).", "Our DFT code, r²SCAN single point, 3 runs (9 atoms): from 9 s to 11 s (both of those: 240 k-points, light settings) on 4 vCPUs (AMD EPYC), summing to 31 s.", "Our DFT code, r²SCAN single point, 9 runs: from 7 s (9 atoms, 240 k-points, spin-polarised, light settings) to 13 s (18 atoms, 120 k-points, spin-polarised, light settings) on 16 vCPUs (AMD EPYC), summing to 85 s.", "Our DFT code, r²SCAN relaxation (9 atoms, 288 k-points, 5 steps): 9 s on 16 vCPUs (AMD EPYC).", "Our DFT code, r²SCAN single point with band energies (9 atoms, 384 k-points, bands at 432 k-points): 12 s on 16 vCPUs (AMD EPYC).", "Our DFT code, r²SCAN single point with density of states (9 atoms, 144 k-points, 1,152-point k-mesh for the density of states): 9 s on 16 vCPUs (AMD EPYC).", "Our DFT code, r²SCAN+SOC single point with density of states (9 atoms, 144 k-points, 1,152-point k-mesh for the density of states): 26 s on 16 vCPUs (AMD EPYC).", "Together these used 41 vCPU-minutes."]}}